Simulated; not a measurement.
{"formula": "BaMn2PN", "space_group": "Cmcm", "property": "magnetic ordering temperature, exchange couplings and magnons", "method": {"name": "r²SCAN linear response, with a classical Monte Carlo", "program": "The DFT code and UppASD 6.0.2"}, "notes": ["The spins are turned slightly, with all the electrons free to relax, and the energy is mapped on E = −Σ J e·e over pairs of unit vectors, so a positive J favours parallel spins.", "The magnons are from linear spin-wave theory without anisotropy.", "The Curie–Weiss temperature is much rougher than an ordering temperature, and can have the wrong sign where couplings compete.", "A coupling's neighbours are the number of such pairs that an atom of its first site has, on average.", "With the same couplings, quantum spins S would have mean-field and Curie–Weiss temperatures (S + 1)/S times as large as these classical ones.", "The remaining notes are on the crystal's structure and ground state.", "r²SCAN can choose the wrong magnetic order, or give one to a crystal that really has none."], "caution": "Some of these results are doubtful; see the notes after them.", "values": {"neel_temperature_K": 521, "mean_field_temperature_K": 1520, "curie_weiss_temperature_K": -3280, "model_keeps_the_order": true, "magnon_bandwidth_meV": 189, "fastest_magnon_speed_km_per_s": 49, "slowest_magnon_speed_km_per_s": 22, "mean_spins_with_what_they_induce_μB": {"Mn": 4.16}, "chief_couplings": [{"pair": "Mn–Mn", "distance_Å": 2.55, "neighbours": 1, "spins": "opposed", "J_meV": -172.1}, {"pair": "Mn–Mn", "distance_Å": 2.71, "neighbours": 2, "spins": "opposed", "J_meV": -155.9}, {"pair": "Mn–Mn", "distance_Å": 2.94, "neighbours": 1, "spins": "opposed", "J_meV": -123.2}, {"pair": "Mn–Mn", "distance_Å": 3.72, "neighbours": 2, "spins": "parallel", "J_meV": -64.5}, {"pair": "Mn–Mn", "distance_Å": 4.0, "neighbours": 2, "spins": "parallel", "J_meV": -48.8}, {"pair": "Mn–Mn", "distance_Å": 5.49, "neighbours": 2, "spins": "parallel", "J_meV": 3.6}, {"pair": "Mn–Mn", "distance_Å": 6.86, "neighbours": 8, "spins": "parallel", "J_meV": -1.1}]}, "structure": {"cell": {"a": 5.493, "b": 12.582, "c": 5.423}, "sites": [["Ba", "4c", 0, 0.2471, 0.25], ["Mn", "8e", 0.2676, 0, 0], ["P", "4c", 0, 0.8856, 0.25], ["N", "4c", 0, 0.5633, 0.25]], "relaxed_in": "r²SCAN", "starting_structure": "a calculated one from the Alexandria database"}, "ground_state": {"method": "r²SCAN", "program": "dft", "energy_above_hull_meV_per_atom": 24, "magnetic_order": "antiferromagnetic"}, "notes_on_the_results": {"notes": ["In this calculation it is an insulator, with a gap of 0.37 eV. That is judged on a k-mesh, between whose points so narrow a gap may close.", "All of one atom's couplings add up to: Mn +393 meV. In such a sum each counts as positive where it favours this order. The model fades them out between 7 and 14 Å, and each sum is of the faded ones, though the chief couplings are given whole. In the model, parallel spins lie 620 meV per spin above this order, with the structure held.", "In the model this order is stable against every small turn, so no spiral, canting or other order lies lower.", "Couplings that oppose this order cancel 39% of those that favour it. The Monte Carlo's figure is sensitive to errors in that share.", "The response is on a k-mesh of 162 points, with a smearing of 0.05 eV.", "For Cr, Mn, Fe and Ni, r²SCAN's couplings are usually too strong (judging by Alaei et al., arXiv:2504.15764). Classical spins order too low, which partly hides that in the temperature.", "The remaining notes are on the crystal's structure and ground state.", "Without a U, the gap in r²SCAN of a compound with moments on an open d shell can be several times too narrow."]}, "run_times": {"this_property": ["r²SCAN single point (10 atoms, 96 k-points, spin-polarised, light settings): 14 s on 4 vCPUs (AMD EPYC).", "r²SCAN single point with exchange couplings (10 atoms, 162 k-points, spin-polarised): 10 min on 16 vCPUs (Intel Xeon).", "UppASD, classical Heisenberg Monte Carlo temperature scan with the model's ground state and spin waves (4 spins and 524 couplings per cell, supercells of some thousands of spins): 3.0 min on 2 vCPUs (AMD EPYC).", "Together these used 2.8 vCPU-hours."]}}